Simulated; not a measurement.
{"formula": "La2MgAu4Sn", "space_group": "P-3m1", "property": "band gap", "method": {"name": "HSE06, without phonons or spin–orbit coupling", "program": "dft", "known_error": "In our tests HSE06 closed several narrow gaps, of up to 0.3 eV, and an optical one of 0.75 eV. A zero can also be false where the real crystal has a lower symmetry."}, "structure": {"cell": {"a": 4.799, "c": 9.536}, "sites": [["La", "2d", "1/3", "2/3", 0.2567], ["Mg", "1a", 0, 0, 0], ["Au", "2d", "1/3", "2/3", 0.6096], ["Au", "2d", "1/3", "2/3", 0.9285], ["Sn", "1b", 0, 0, 0.5]], "relaxed_in": "r²SCAN", "starting_structure": "a calculated one from the Open Quantum Materials Database"}, "values": {"band_gap_eV": 0.0, "band_gap_with_spin_orbit_eV": null}, "ground_state": {"method": "r²SCAN", "program": "dft", "energy_above_hull_meV_per_atom": 62, "band_gap_eV": 0.0, "band_gap_with_spin_orbit_eV": 0.0, "magnetic_order": "none"}, "notes_on_the_results": {"notes": ["HSE06 with spin–orbit coupling wasn't run, since so plain a metal would have no gap with it either."]}, "run_times": {"this_property": ["HSE06 single point with band energies (8 atoms, 108 k-points, bands at 6 k-points): 48 s on 16 vCPUs (AMD EPYC)."]}}